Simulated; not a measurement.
{"formula": "ZnSiAs2", "space_group": "I-42d", "property": "point defect", "of": {"defect": "As on Zn's site"}, "method": {"name": "r²SCAN supercell at one k-point, searched from several starting structures in PBEsol, corrected for its size, and set against HSE06's band edges", "program": "VASP 6.6.1, with our DFT code for the band edges and the permittivity, and pydefect 0.10.1 for the correction", "known_error": "This sort of defect wasn't checked systematically, but donors' levels deeper than 0.1 eV were 0.4 eV from measured ones on average, and anion vacancies' 0.6 eV; formation energies were 0.5 eV off for Schottky and Frenkel pairs, nearly all in halides, and a like calculation of neutral oxygen vacancies was 0.8 eV off."}, "notes": ["The remaining notes are on the crystal's structure and ground state.", "The gap in r²SCAN is typically 20 to 30% too narrow, by our tests."], "caution": "Some of these results are doubtful; see the notes after them.", "structure": {"cell": {"a": 5.606, "c": 10.926}, "sites": [["Zn", "4a", 0, 0, 0], ["Si", "4b", 0, 0, 0.5], ["As", "8d", 0.2628, 0.25, 0.125]], "relaxed_in": "r²SCAN", "starting_structure": "a calculated one from the Materials Project"}, "values": {"host_band_gap_eV": 1.77, "stable_charges": [2, 1, 0, -1], "transition_levels": [{"charges": "+2/+1", "above_valence_band_eV": 0.18, "below_conduction_band_eV": 1.58}, {"charges": "+1/0", "above_valence_band_eV": 1.12, "below_conduction_band_eV": 0.65}, {"charges": "0/-1", "above_valence_band_eV": 1.29, "below_conduction_band_eV": 0.48}], "formation_energy_with_fermi_level_at_valence_band_top_eV": {"+3": 1.16, "+2": 0.9, "+1": 1.08, "0": 2.2, "-1": 3.49, "-2": 5.27, "-3": 7.05}, "formation_energy_with_fermi_level_in_mid_gap_eV": 1.97, "growth_for_these_energies": {"favours_the_defect": "most", "chemical_potentials_from_elements_at_0_K_eV": {"As": 0.0, "Zn": -0.78}, "in_equilibrium_with": ["elemental As", "solid SiAs₂ from the Materials Project"]}, "opposite_growth": {"chemical_potentials_from_elements_at_0_K_eV": {"As": -0.56, "Zn": 0.0}, "in_equilibrium_with": ["elemental Si", "elemental Zn"], "adds_to_formation_energy_eV": 1.34}, "unpaired_electrons": {"+2": 1, "+1": 0, "0": 1, "-1": 0}, "capture_of_a_carrier": {"charge_before": 0, "captures": "hole", "zero_phonon_line_eV": 1.12, "relaxation_energy_eV": 0.53, "mean_phonon_energy_meV": 18, "huang_rhys_factor": 29.9, "classical_barrier_to_nonradiative_capture_eV": 0.16, "emission_peak_if_radiative_eV": 0.58, "emission_width_at_300_K_eV": 0.4}}, "ground_state": {"method": "r²SCAN", "program": "our DFT code", "energy_above_hull_meV_per_atom": 0, "magnetic_order": "none"}, "notes_on_the_results": {"notes": ["Charges from +3 to −3 were calculated, in a supercell of 48 atoms whose images lie 10.4 Å apart. There, at one mean-value k-point, away from Γ, VASP relaxed 22 defect structures with PBEsol, and then, with r²SCAN, the best at each charge that the defect held. A relaxation stops, often at its first step in the second functional, once it is predicted to gain under 4 meV more in the first or 8 meV in the second, and that gain is counted. One that runs out of steps may have up to 50 meV left. The size correction (after Kumagai and Oba) uses a static permittivity of 12.6.", "Aligned by the mean electrostatic potential, HSE06's valence-band top lies 0.22 eV below r²SCAN's, and its conduction-band bottom 0.12 eV above r²SCAN's, whose gap is 1.43 eV with the supercell's settings. Unless it is said below, a deep level stays put while those edges move, so its depth changes by that edge's shift.", "At a charge of +2, with one unpaired electron and 75% of the atoms' spin on five As, it has 4 As at 2.57 Å, where Zn had 4 As at 2.45 Å. At a charge of +1, it has 4 As at 2.57 to 2.63 Å, where Zn had 4 As at 2.45 Å. At a charge of 0, with one unpaired electron and 72% of the atoms' spin on two As, it has 4 As at 2.52 to 2.89 Å, where Zn had 4 As at 2.45 Å, and lies 0.6 Å off the site. At a charge of −1, it has 3 As at 2.50 to 2.71 Å and 1 Zn at 2.57 Å, where Zn had 4 As at 2.45 Å, and lies 0.9 Å off the site, and one As atom has moved 0.9 Å away from the defect's site.", "At a charge of −3 it or the atoms near it can rearrange, but the best such structure that was found misses being stable by 0.02 eV where it comes nearest: it has 1 Si at 2.37 Å, 2 As at 2.49 to 2.76 Å and 1 Zn at 2.62 Å, where Zn had 4 As at 2.45 Å, and lies 1.5 Å off the site, and one As atom has moved 1.3 Å away from the defect's site.", "At a charge of 0 the defect can capture a hole from the valence-band top, which frees 1.12 eV. The atoms then move, by 5.1 amu^½ Å in mass-weighted distance, and give 0.53 eV to phonons, so the emission peaks at 0.58 eV. Of that relaxation, 0.02 eV is the correction for the cell's size, mostly for the ions' polarisation beyond it. The motion and its forces are only those within the cell. By the forces that set off that motion, the phonons' mean energy is 18 meV, and so the Huang–Rhys factor is 30. That makes the band 0.23 eV wide at half its height in the cold, and 0.40 eV at 300 K. The two states' parabolas cross 0.16 eV up, which is the classical barrier to capture without light. Any error in HSE06's gap passes into these energies. Stiff modes rule the phonons' mean energy, so the Huang–Rhys factor is a lower bound. In our tests in GaN, this method's emission peaks were 0.15 to 0.9 eV too low.", "That near the valence-band top, and at so high a charge, (+2/+1) may not lie in the gap at all, given the error of the correction for the cell's size.", "At a charge of +3, where it isn't stable, the last carriers may be the band's own, which only so small a cell holds near the defect. The size correction reaches 1.6 eV, so the energy at a charge of +3 is less sure. The level (+2/+1) lies inside r²SCAN's own valence band, and would leave the gap if it moved with that edge to HSE06's. The charge 0 is stable by only 0.09 eV, which is within this method's error, so it may not be stable at all. Only the nearest neighbours are listed, so longer bonds may be left out."]}, "run_times": {"this_property": ["Our DFT code, r²SCAN single point (8 atoms, 75 k-points): 4 s on 4 vCPUs (AMD EPYC).", "Our DFT code, HSE06 single point with band energies (8 atoms, 5×5×5 k-mesh, bands at 3 k-points): 44 s on 16 vCPUs (AMD EPYC).", "Our DFT code, r²SCAN single point with band energies (8 atoms, 5×5×5 k-mesh, bands at 4 k-points): 4 s on 4 vCPUs (AMD EPYC).", "Our DFT code, r²SCAN DFPT Γ-point phonons, permittivity and Born charges with their ground state (8 atoms, 147 k-points, 9×9×9 k-mesh for the density and further k-points of its own for the field's response): 49 s on 16 vCPUs (AMD EPYC).", "pydefect, finite-size charge corrections, 27 runs: 1 to 2 s each on 4 vCPUs (AMD EPYC), summing to 53 s.", "Its runs, timed or not, include those on the perfect crystal, and any on an element, but not those behind its hull of competing phases."]}}